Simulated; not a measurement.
{"formula": "Cs2Cd2Po2S", "space_group": "C2/m", "property": "orbital make-up of the electronic states", "method": {"name": "r²SCAN+rVV10, with Löwdin's projections of the states", "program": "our DFT code", "known_error": "In our tests on 61 crystals, our DFT code and VASP agreed within 0.05 eV on a centre and 1 point on a share nine times in ten, but another choice of orbitals often changes a share by 10 to 60% of itself, and typically moves a centre by 0.1 eV, or by 0.3 for an early metal's d and 0.7 for a metal's p."}, "notes": ["Our DFT code projects the states on free atoms' orbitals, made orthogonal by Löwdin's method, and our own script averages over energy, so counts and shares are approximate.", "A shell's centre is the mean energy of the middle 80% of its filled states, over all its element's atoms, and its marks are the means around their 10% and 90% points. Its count includes its share of the bonds, so a formally empty shell has one too.", "In our tests against measurement (in arXiv:1505.05245 and arXiv:2007.11150), r²SCAN put the d states of Zn and Cd 1.6 to 3.2 eV too high.", "Energies are from the valence-band top, and states are counted down to −17 eV. A shell may have gaps between its marks, so its centre is a mean and needn't be a level. Weight in a distant band can pull a mark far out, and the centre too.", "The shares of the highest filled and the lowest empty state are means over any states that are degenerate with them. Those within 0.3 eV can differ, since a flatter band nearby can outweigh that state.", "The empty d shell of Cs isn't projected on, so the other atoms' shares take in part of that weight.", "These states are calculated without spin–orbit coupling, which would split Cs 5p and Po 6p.", "The remaining notes are on the crystal's structure and ground state.", "Nearly all the compounds of Po from which the hull is built are copies of like elements' compounds, so a missing competing phase is likelier than usual.", "Without spin–orbit coupling, the gap in r²SCAN+rVV10 of a compound of Pb, Bi or Po can be far wider than the real one, as it is in PbTe and Bi₂Te₃.", "With spin–orbit coupling a gap in r²SCAN+rVV10 is usually too narrow, so it needn't be nearer the real one than the gap without."], "caution": "Some of these results are doubtful; see the notes after them.", "values": {"filled_shells": {"Cs 5p": {"electrons_per_atom": 6.0, "centre_eV": -8.25, "lower_mark_eV": -8.5, "upper_mark_eV": -7.9}, "Cd 4d": {"electrons_per_atom": 10.0, "centre_eV": -8.22, "lower_mark_eV": -8.5, "upper_mark_eV": -7.9}, "Po 6p": {"electrons_per_atom": 5.1, "centre_eV": -1.4, "lower_mark_eV": -3.6, "upper_mark_eV": -0.4}, "S 3p": {"electrons_per_atom": 5.4, "centre_eV": -1.32, "lower_mark_eV": -4.3, "upper_mark_eV": -0.4}}, "shares_within_0.3_eV_of_the_valence_band_top_percent": {"Po 6p": 70, "S 3p": 24, "Cd 4d": 2, "the rest": 3}, "shares_within_0.3_eV_of_the_conduction_band_bottom_percent": {"Po 6p": 21, "S 3p": 1, "the rest": 78}, "shares_of_the_highest_filled_state_percent": {"Po 6p": 72, "S 3p": 24, "Cd 4d": 3, "the rest": 2}, "shares_of_the_lowest_empty_state_percent": {"Po 6p": 17, "the rest": 83}}, "structure": {"cell": {"a": 14.79, "b": 4.736, "c": 8.998, "beta": 121.5}, "sites": [["Cs", "4i", 0.447, 0, 0.6915], ["Cd", "4i", 0.1866, 0, 0.0703], ["Po", "4i", 0.1878, 0, 0.7358], ["S", "2a", 0, 0, 0]], "relaxed_in": "r²SCAN+rVV10", "starting_structure": "a guess, made by putting other elements into another crystal's structure, with its cell estimated from like compounds, by learned potentials and a fit to DFT's volumes"}, "ground_state": {"method": "r²SCAN+rVV10", "program": "our DFT code", "energy_above_hull_meV_per_atom": 4, "magnetic_order": "none"}, "notes_on_the_results": {"notes": ["The highest energy at which Cs 5p holds most of the states is −8.33 eV, with no empty range between that and the next filled states.", "The rest of the states lies in shells that aren't named, such as most elements' outer s, or in no orbital, as between the atoms. At the conduction-band bottom it is so large that the named shells are a poor description. Most metals' empty p shells aren't projected on, so their neighbours' counts and shares take in part of that weight."]}, "run_times": {"this_property": ["Our DFT code, r²SCAN+rVV10 single point with density of states (7 atoms, 6×6×6 k-mesh, 13×13×13 k-mesh for the density of states): 66 s on 16 vCPUs (Intel Xeon)."]}}